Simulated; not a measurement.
{"formula": "Ta2Cr3Si", "space_group": "R-3m", "property": "plasma frequency and Fermi velocity", "method": {"name": "r²SCAN", "program": "The DFT code and BoltzTraP2 26.3.1", "known_error": "In our tests on 28 metals, its plasma frequencies missed the measured ones by 13% in the median and were mostly too high, most of all in the magnets Fe and FeSn, at 1.7 and 2.6 times the measured."}, "notes": ["BoltzTraP2 interpolated the bands from 1834 irreducible k-points. The sums over the Fermi surface are at 300 K, without spin–orbit coupling. The plasma frequency is Drude's, unscreened. All electrons are taken to have one mean free path λ, which isn't calculated. Correlations that make electrons heavier are left out.", "The remaining notes are on the crystal's structure and ground state.", "r²SCAN puts the magnetic metals Cr, Fe and Co too low in energy beside many of their compounds, so one that has been made can seem unstable, most of all where that element is among its competing phases."], "caution": "The crystal's structure or ground state is in some doubt; see the notes after the results.", "structure": {"cell": {"a": 4.819, "c": 12.162}, "sites": [["Ta", "6c", 0, 0, 0.3768], ["Cr", "9d", 0.5, 0, 0.5], ["Si", "3a", 0, 0, 0]], "relaxed_in": "r²SCAN", "starting_structure": "a calculated one from the Alexandria database"}, "values": {"plasma_frequency_eV": 2.99, "rms_fermi_velocity_1e5_m_per_s": 3.88, "resistivity_times_mean_free_path_1e-16_ohm_m2": 22.6, "lowest_plasma_frequency_eV": 2.88, "highest_plasma_frequency_eV": 3.05, "resistivity_times_mean_free_path_along_best_axis_1e-16_ohm_m2": 22.0, "resistivity_times_mean_free_path_along_worst_axis_1e-16_ohm_m2": 24.0}, "ground_state": {"method": "r²SCAN", "program": "dft", "energy_above_hull_meV_per_atom": 41, "magnetic_order": "none"}, "notes_on_the_results": {"notes": ["The plasma frequency is 3.05 eV in the ab plane and 2.88 along c, with a root mean square of 2.99. On their own k-mesh, these sums have 0.31 states per eV and atom at the Fermi level.", "The resistivity times λ is 22.0 × 10⁻¹⁶ Ω m² in the ab plane and 24.0 along c, with a harmonic mean of 22.6.", "The remaining notes are on the crystal's structure and ground state.", "Another structure of this formula, one from the Materials Project in space group P6_3/mmc, lies 19 meV per atom below the crystal."]}, "run_times": {"this_property": ["r²SCAN single point with band energies, 5 runs (6 atoms, 8×8×8 k-mesh): from 15 s (bands at 111 k-points) to 21 s (bands at 320 k-points) on 4 vCPUs (AMD EPYC), summing to 87 s.", "r²SCAN single point with band energies, 2 runs (6 atoms, 8×8×8 k-mesh): 9 s (bands at 670 k-points) and 13 s (bands at 1,834 k-points) on 16 vCPUs (AMD EPYC).", "BoltzTraP2, band interpolation and Boltzmann transport, 4 runs (6 atoms, 5 bands): from 4 s (111 irreducible k-points) to 22 s (1,834 irreducible k-points) on 4 vCPUs (AMD EPYC), summing to 35 s.", "Together these used 14 vCPU-minutes."]}}